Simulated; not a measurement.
{"material": "amorphous SiO₂/largely crystalline HfO₂ with an oxide layer of 50% Ge and 50% Ti", "family": "dipole layers between amorphous silica and largely crystalline hafnia", "design": {"dopant": "Ge", "codopant": "Ti", "share": 50}, "added_cations_1e14_per_cm2": {"Ge": 3.63, "Ti": 3.63}, "method": "Learned potentials made this structure. NEP89 quenched the two films, and PET-MAD relaxed them, and then, with every mass set to 25 u, melted the middle of the stack at 5000 K, held it at 3200 K for 4.5 ps, cooled it to 1400 K in 9 ps and then to 100 K, and relaxed it. r²SCAN at 500 eV (PAW, Γ point, dipole correction) then relaxed it for up to 12 steps, towards 0.12 eV/Å. Atoms tagged 0 stayed where the potentials put them, and those tagged 2 moved as one body. The undoped stacks' and crystalline oxides' values were calculated beforehand in the DFT code, with the same PAW files. A threshold shift is the vacuum step of a blank, which is the same stack with a layer of HfO₂, less this stack's.", "check_against_measurements": "This method missed its check: for six elements, differences between mean shifts were 0.32 V off, where 0.25 was allowed and predicting no change gives 0.44. That supports a large change's direction, and not its size. The other quantities are unchecked. No measured shift was compared for Ge. Measured with Ti alone, in other stacks: about +0.25 V for 1 nm of its oxide (Maeng et al., Applied Physics Letters 96, 082905, 2010).", "limits": "There is no silicon channel, gate metal or fixed charge, and the layer was put at the interface by hand. The potentials have no explicit long-range electrostatics. PET-MAD's energies favour large dipoles more than r²SCAN's do, so it probably exaggerates differences between layers. The slab's free faces can set its gap. The melt's height is fixed by an assumed volume for each oxide, which the added thickness mostly repeats.", "note": "This is one small glass. Its step scatters from glass to glass by 0.6 to 1.2 V, depending on the layer, so only the mean of many is a prediction. A state's shares are as the DFT code divides it among the atoms, and another division would give other shares.", "zero_of_the_shifts": "The blank only adds HfO₂ to HfO₂, which should shift nothing, yet its vacuum step lies 0.26 ± 0.05 V from that of the stack with no layer, for an unknown cause. So the zero of these shifts is unsure by about that much, and those from the blank were mostly more negative than the measured ones. This layer's mean shift is negative from the blank and positive from the stack with no layer, so the calculation doesn't show which way it moves a threshold.", "threshold_shift_of_all_cells_V": {"mean": -0.12, "standard_error": 0.07, "cells": 124, "mean_from_the_stack_with_no_layer": 0.134}, "r2SCAN": {"vacuum_step_hafnia_less_silica_eV": -0.904, "slab_gap_eV": 2.476, "highest_filled_state_shares": {"O": 0.95, "Si": 0.0, "Hf": 0.05, "Ge": 0.0, "Ti": 0.0}, "lowest_empty_state_shares": {"O": 0.23, "Si": 0.0, "Hf": 0.02, "Ge": 0.01, "Ti": 0.74}, "threshold_shift_V": -0.51, "largest_force_left_eV_per_angstrom": 0.115, "dopants": {"Ge": {"effective_coordination_number": 3.97, "oxygen_bond_angstrom": 1.748, "share_of_its_oxygens_on_Si": 0.2, "share_of_its_oxygens_on_Hf": 0.53}, "Ti": {"effective_coordination_number": 4.11, "oxygen_bond_angstrom": 1.865, "share_of_its_oxygens_on_Si": 0.17, "share_of_its_oxygens_on_Hf": 0.72}}, "Si_O_Si_bridges": 44, "oxygens_on_one_Si": 8, "O_O_bonds": 0}, "structure_from_the_learned_potentials": {"cell_angstrom": [10.5, 10.5, 29.0], "elements": "O O O O O Si Si O Si Si Si O Si Si O O O Si O Si Si O O Si Si Si O O O O O Si O O O O O O O O Si O O O Si O O O O O O O O Si O O O Si Si O Si Si Si O Si O Si O O O O O Hf O O O Hf O Hf O O O O O O O Hf O O O Hf Hf O O O O Hf O O O O O O Hf Hf O Hf O Hf O O Hf O O Hf Hf O O Hf O Hf O Hf O Hf O Hf O O Hf O Hf O O Hf O O O O O O O Hf Hf Ge O Ti O O O Ti O O O Ti O Ge O Ge O O O Ge O O O O Ti", "tags": "101011000000111100101101001100010011001110100001010111001011010010110110211222221212112212212221212111111112222111222112211211122212121221211211111111111111111111111111", "positions_angstrom": [[10.131, 7.464, 10.927], [6.463, 9.793, 5.232], [8.327, 6.073, 12.215], [7.145, 3.904, 5.612], [5.985, 4.867, 12.491], [9.355, 0.8, 9.02], [5.062, 9.721, 6.07], [4.737, 3.018, 6.156], [2.286, 0.317, 6.149], [1.471, 7.931, 7.418], [6.609, 5.971, 8.505], [3.157, 4.156, 7.886], [3.152, 6.548, 10.857], [9.738, 5.922, 11.388], [1.157, 8.205, 8.973], [3.146, 6.728, 15.806], [5.326, 6.929, 8.13], [5.747, 4.28, 6.347], [3.497, 8.011, 10.231], [3.699, 2.698, 7.345], [0.399, 8.758, 10.276], [4.428, 5.51, 10.722], [3.79, 0.089, 5.513], [4.576, 4.204, 11.681], [8.681, 3.822, 6.18], [6.807, 9.943, 8.499], [9.928, 10.009, 9.863], [6.272, 2.277, 13.834], [4.597, 8.189, 5.96], [6.177, 4.528, 7.898], [0.676, 4.201, 8.524], [3.816, 1.988, 10.02], [8.748, 3.639, 7.8], [8.982, 10.395, 5.292], [0.309, 5.25, 12.376], [6.871, 5.899, 10.082], [1.889, 9.407, 6.861], [8.011, 6.479, 7.784], [9.74, 2.224, 9.722], [7.718, 0.71, 8.981], [2.138, 4.293, 9.136], [4.516, 2.015, 8.564], [8.076, 4.234, 14.58], [9.978, 0.842, 7.509], [9.97, 1.032, 5.893], [5.452, 10.163, 7.609], [8.366, 7.775, 5.47], [2.506, 2.981, 10.051], [2.732, 6.909, 7.166], [7.455, 10.357, 14.793], [0.962, 0.732, 5.285], [7.454, 8.807, 16.888], [3.35, 0.454, 10.257], [6.563, 9.287, 15.589], [9.45, 2.54, 5.533], [2.49, 1.681, 7.023], [6.239, 7.647, 11.98], [7.912, 9.303, 5.811], [5.982, 9.184, 11.475], [6.309, 9.197, 9.868], [9.066, 6.73, 6.524], [6.832, 6.188, 11.656], [4.341, 6.862, 6.821], [4.889, 5.607, 5.916], [3.174, 9.475, 10.944], [9.337, 5.275, 5.842], [9.735, 3.729, 9.084], [4.897, 2.751, 11.025], [0.046, 7.358, 6.854], [2.102, 5.704, 9.936], [9.396, 4.872, 10.184], [7.828, 9.237, 7.444], [9.607, 9.401, 22.228], [8.32, 3.803, 17.817], [3.57, 2.007, 16.124], [0.22, 0.651, 21.949], [6.939, 7.65, 23.319], [5.787, 2.401, 23.759], [4.348, 2.399, 22.239], [2.979, 9.392, 23.701], [4.424, 9.505, 20.204], [0.535, 5.901, 23.764], [0.037, 8.032, 18.015], [5.788, 5.904, 23.759], [2.039, 3.011, 19.565], [3.286, 4.459, 17.583], [6.94, 4.152, 23.324], [2.978, 5.896, 23.712], [1.04, 1.412, 17.671], [0.221, 4.149, 21.952], [9.605, 2.401, 22.231], [1.102, 7.854, 19.746], [2.942, 0.649, 21.754], [5.468, 4.149, 21.943], [2.979, 2.391, 23.717], [4.388, 2.231, 20.139], [9.606, 5.901, 22.227], [9.909, 2.687, 19.997], [0.536, 2.398, 23.768], [3.266, 4.031, 12.555], [6.788, 9.474, 19.52], [9.208, 0.011, 18.081], [5.716, 5.128, 15.812], [1.917, 5.151, 13.503], [5.904, 0.799, 19.47], [2.935, 7.705, 18.706], [1.833, 3.027, 16.273], [5.469, 7.647, 21.933], [4.35, 5.897, 22.238], [2.945, 7.637, 21.753], [8.226, 2.405, 23.696], [5.192, 7.804, 19.483], [3.935, 0.474, 18.326], [2.408, 9.344, 16.464], [1.688, 7.646, 23.338], [1.686, 4.146, 23.344], [8.195, 4.151, 21.74], [1.547, 5.774, 19.84], [9.424, 4.508, 16.184], [8.195, 0.655, 21.739], [6.936, 0.652, 23.322], [5.731, 4.255, 19.029], [9.367, 1.987, 18.195], [8.227, 9.402, 23.689], [7.562, 4.122, 19.616], [7.443, 2.104, 19.603], [2.529, 1.04, 19.621], [2.943, 4.139, 21.76], [0.537, 9.399, 23.766], [4.352, 9.397, 22.23], [9.426, 5.426, 19.977], [1.688, 0.647, 23.34], [7.09, 6.988, 18.695], [0.223, 7.652, 21.944], [3.788, 4.23, 19.548], [5.788, 9.401, 23.752], [8.227, 5.905, 23.691], [9.767, 8.941, 20.21], [8.198, 7.649, 21.737], [4.42, 6.063, 20.181], [6.174, 1.257, 17.513], [5.466, 0.651, 21.937], [8.456, 8.66, 18.771], [0.649, 9.89, 17.279], [4.65, 0.86, 16.749], [0.669, 4.674, 15.191], [0.44, 4.369, 19.582], [10.379, 10.203, 15.464], [5.026, 7.655, 17.431], [0.363, 3.987, 17.702], [6.847, 6.92, 16.682], [9.446, 2.349, 16.079], [8.452, 6.225, 16.398], [1.515, 9.855, 19.346], [10.118, 1.279, 14.707], [8.98, 1.456, 13.239], [7.348, 0.909, 13.412], [4.453, 9.527, 11.962], [3.315, 8.011, 17.019], [1.215, 2.075, 14.64], [1.576, 9.348, 11.283], [6.898, 10.362, 12.098], [3.975, 5.216, 16.161], [6.349, 7.767, 15.047], [5.07, 9.938, 15.801], [3.14, 4.244, 15.003], [2.688, 6.66, 12.408], [6.445, 4.032, 14.297]]}, "structure_after_r2SCAN": {"cell_angstrom": [10.5, 10.5, 29.0], "elements": "O O O O O Si Si O Si Si Si O Si Si O O O Si O Si Si O O Si Si Si O O O O O Si O O O O O O O O Si O O O Si O O O O O O O O Si O O O Si Si O Si Si Si O Si O Si O O O O O Hf O O O Hf O Hf O O O O O O O Hf O O O Hf Hf O O O O Hf O O O O O O Hf Hf O Hf O Hf O O Hf O O Hf Hf O O Hf O Hf O Hf O Hf O Hf O O Hf O Hf O O Hf O O O O O O O Hf Hf Ge O Ti O O O Ti O O O Ti O Ge O Ge O O O Ge O O O O Ti", "tags": "101011000000111100101101001100010011001110100001010111001011010010110110211222221212112212212221212111111112222111222112211211122212121221211211111111111111111111111111", "positions_angstrom": [[10.154, 7.471, 10.925], [6.463, 9.793, 5.232], [8.376, 6.068, 12.216], [7.145, 3.904, 5.612], [6.067, 4.837, 12.45], [9.363, 0.797, 9.023], [5.062, 9.721, 6.07], [4.737, 3.018, 6.156], [2.286, 0.317, 6.149], [1.471, 7.931, 7.418], [6.609, 5.971, 8.505], [3.157, 4.156, 7.886], [3.223, 6.536, 10.828], [9.793, 5.925, 11.396], [1.175, 8.202, 8.971], [3.466, 6.717, 15.742], [5.326, 6.929, 8.13], [5.747, 4.28, 6.347], [3.541, 8.006, 10.203], [3.699, 2.698, 7.345], [0.428, 8.76, 10.277], [4.5, 5.498, 10.68], [3.79, 0.089, 5.513], [4.653, 4.192, 11.64], [8.681, 3.822, 6.18], [6.807, 9.943, 8.499], [9.956, 10.012, 9.859], [6.52, 2.224, 13.788], [4.597, 8.189, 5.96], [6.177, 4.528, 7.898], [0.676, 4.201, 8.524], [3.834, 1.979, 10.024], [8.748, 3.639, 7.8], [8.982, 10.395, 5.292], [0.391, 5.283, 12.37], [6.923, 5.903, 10.068], [1.889, 9.407, 6.861], [8.011, 6.479, 7.784], [9.742, 2.223, 9.722], [7.725, 0.707, 8.982], [2.142, 4.28, 9.138], [4.516, 2.015, 8.564], [8.335, 4.166, 14.482], [9.978, 0.842, 7.509], [9.97, 1.032, 5.893], [5.452, 10.163, 7.609], [8.366, 7.775, 5.47], [2.514, 2.958, 10.038], [2.732, 6.909, 7.166], [7.83, 10.312, 14.699], [0.962, 0.732, 5.285], [7.817, 8.776, 16.786], [3.388, 0.443, 10.264], [6.92, 9.26, 15.497], [9.45, 2.54, 5.533], [2.49, 1.681, 7.023], [6.282, 7.633, 11.967], [7.912, 9.303, 5.811], [6.031, 9.173, 11.474], [6.327, 9.188, 9.861], [9.066, 6.73, 6.524], [6.887, 6.183, 11.644], [4.341, 6.862, 6.821], [4.889, 5.607, 5.916], [3.223, 9.458, 10.941], [9.337, 5.275, 5.842], [9.738, 3.728, 9.088], [4.953, 2.736, 10.987], [0.046, 7.358, 6.854], [2.149, 5.692, 9.932], [9.426, 4.865, 10.2], [7.828, 9.237, 7.444], [9.999, 9.405, 22.116], [8.648, 3.772, 17.734], [3.898, 1.984, 15.978], [0.612, 0.655, 21.837], [7.33, 7.655, 23.207], [6.179, 2.405, 23.646], [4.74, 2.403, 22.127], [3.371, 9.397, 23.589], [4.819, 9.523, 20.081], [0.927, 5.906, 23.652], [0.423, 8.023, 17.898], [6.18, 5.908, 23.646], [2.391, 2.996, 19.467], [3.61, 4.419, 17.487], [7.331, 4.156, 23.212], [3.37, 5.9, 23.6], [1.421, 1.388, 17.564], [0.612, 4.154, 21.84], [9.996, 2.406, 22.119], [1.482, 7.848, 19.636], [3.334, 0.654, 21.641], [5.859, 4.153, 21.831], [3.371, 2.396, 23.605], [4.756, 2.217, 20.023], [9.998, 5.906, 22.115], [10.253, 2.68, 19.901], [0.927, 2.403, 23.656], [3.31, 4.004, 12.453], [7.171, 9.468, 19.385], [9.581, -0.02, 17.967], [6.007, 5.094, 15.716], [2.047, 5.135, 13.459], [6.249, 0.773, 19.338], [3.308, 7.707, 18.614], [2.146, 2.965, 16.173], [5.861, 7.652, 21.821], [4.742, 5.901, 22.126], [3.337, 7.641, 21.641], [8.618, 2.409, 23.584], [5.577, 7.797, 19.391], [4.293, 0.477, 18.191], [2.775, 9.339, 16.364], [2.079, 7.651, 23.226], [2.078, 4.15, 23.232], [8.587, 4.155, 21.627], [1.92, 5.76, 19.714], [9.693, 4.454, 16.099], [8.587, 0.659, 21.627], [7.328, 0.656, 23.21], [6.088, 4.245, 18.907], [9.692, 1.961, 18.115], [8.618, 9.406, 23.577], [7.904, 4.095, 19.536], [7.788, 2.082, 19.493], [2.898, 1.03, 19.509], [3.335, 4.143, 21.648], [0.928, 9.403, 23.654], [4.744, 9.402, 22.118], [9.801, 5.412, 19.849], [2.08, 0.651, 23.228], [7.44, 6.971, 18.586], [0.615, 7.656, 21.832], [4.153, 4.223, 19.446], [6.179, 9.405, 23.64], [8.619, 5.909, 23.579], [10.152, 8.927, 20.099], [8.589, 7.653, 21.625], [4.804, 6.054, 20.069], [6.534, 1.255, 17.38], [5.857, 0.655, 21.825], [8.839, 8.64, 18.67], [1.008, 9.882, 17.157], [5.007, 0.862, 16.614], [0.942, 4.674, 15.162], [0.811, 4.352, 19.464], [10.742, 10.194, 15.333], [5.389, 7.678, 17.331], [0.674, 3.915, 17.598], [7.181, 6.899, 16.59], [9.755, 2.29, 15.989], [8.776, 6.19, 16.29], [1.884, 9.85, 19.233], [10.402, 1.258, 14.586], [9.225, 1.417, 13.108], [7.602, 0.87, 13.338], [4.503, 9.51, 11.956], [3.678, 8.007, 16.927], [1.482, 2.107, 14.503], [1.622, 9.33, 11.272], [6.986, 10.324, 12.087], [4.263, 5.185, 16.055], [6.7, 7.742, 14.956], [5.433, 9.928, 15.682], [3.421, 4.243, 14.882], [2.805, 6.665, 12.386], [6.695, 3.982, 14.23]]}, "run_times": ["melt and quench of 2 cells with the learned potential PET-MAD, 64 runs (168 atoms): 2,103 to 5,665 s each on 4 vCPUs (AMD EPYC, Intel Xeon).", "r²SCAN relaxation, 126 runs (168 atoms): 106 to 608 s each on 16 vCPUs (AMD EPYC, Intel Xeon).", "HSE06 single point, 4 runs (168 atoms): 455 to 755 s each on 16 vCPUs (AMD EPYC)."]}